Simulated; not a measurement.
{"formula": "Y5Ir4Ag", "space_group": "P4/mmm", "property": "optical response and colour of a metal", "method": {"name": "r²SCAN", "program": "dft", "known_error": "In our tests on 21 metals, its reflectance near 633 nm missed the measured one by 4 percentage points in the median, but by 19 to 28 in copper, TiN and AuAl₂, and in an earlier test by 38 in VN."}, "notes": ["The spectrum is that of independent particles, without local fields or spin–orbit coupling. The free electrons' damping isn't calculated, but taken as 0.1 eV. The transitions between bands are smeared by 0.1 eV, and their lifetimes, which would smooth peaks and dips, are left out.", "A reflectance is a flat surface's at normal incidence, and the colour is that of its mirror reflection in daylight. They and ε are means over polarisations. The film is free-standing and has that mean ε, and the sunlight is AM1.5G. The sphere is far smaller than the wavelength, and a value for a range is a mean over photon energy. The dip is the lowest clear local minimum from 390 to 750 nm, and its place is only rough.", "These are the figures of the magnetic order that is given, and can change much with that order. The plasma energy and colour can be far off if the moments are false.", "The lowest plasmon is taken as the first energy at which ε₁ rises through zero with an ε₂ under 2, or under 5 if that zero is sharp. The strongest peak of energy loss can lie far higher. Over 8 eV ε₁ often grazes zero, so the plasmon can be many eV wide, and another zero could have counted. Its energy hasn't been tested against measurement."], "caution": "The crystal's structure or ground state is in some doubt; see the notes after the results.", "structure": {"cell": {"a": 3.415, "c": 17.773}, "sites": [["Y", "1a", 0, 0, 0], ["Y", "2g", 0, 0, 0.1927], ["Y", "2g", 0, 0, 0.3853], ["Ir", "2h", 0.5, 0.5, 0.097], ["Ir", "2h", 0.5, 0.5, 0.2926], ["Ag", "1d", 0.5, 0.5, 0.5]], "relaxed_in": "r²SCAN", "starting_structure": "a calculated one from the Alexandria database"}, "values": {"unscreened_plasma_energy_of_free_electrons_eV": 3.89, "least_unscreened_plasma_energy_over_polarisations_eV": 3.59, "polarisation_of_plasmon_and_onset": "across c", "lowest_plasmon_eV": 11.12, "interband_onset_eV": null, "reflectance_percent": {"450 nm": 35, "550 nm": 49, "633 nm": 67, "650 nm": 69}, "permittivity_at_633_nm": {"ε1": -9.4, "ε2": 9.0}, "dip_in_reflectance": {"wavelength_nm": 400, "reflectance_percent": 32}, "interband_ε2": {"0.5 eV": 95, "0.75 eV": 65, "1 eV": 51, "1.25 eV": 32, "1.5 eV": 20, "2 eV": 8.2, "3 eV": 7.6, "5 eV": 12}, "plasmonic_quality_−ε1/ε2_at_633_nm": 1.0, "colour_CIELAB": {"L*": 76, "a*": 11, "b*": 19, "C*": 22}, "sunlight_absorbed_by_an_opaque_piece_percent": 37, "daylight_through_a_10_nm_film_percent": 49, "width_of_hyperbolic_range_eV": 0.0, "absorption_of_a_small_sphere_in_water_um2_per_um3": {"400 to 700 nm": 26, "700 to 1350 nm": 4.1}, "mean_interband_ε2_from_800_to_2500_nm": 48}, "ground_state": {"method": "r²SCAN", "program": "dft", "energy_above_hull_meV_per_atom": 6, "magnetic_order": "antiferromagnetic", "kind_of_order_is_decided_in_this_method": false}, "notes_on_the_results": {"notes": ["The free electrons' plasma energy is 3.89 eV (4.0 across c and 3.6 along c). The plasmon is given for light polarised across c, where the crystal conducts best. That polarisation's ε₁ first rises through zero at 2.43 eV, but with an ε₂ of 6.7 that is too damped to count as a plasmon. The lowest zero that is sharp, or has little loss, is the plasmon at 11.12 eV.", "Up to 8 eV, the mean ε₂ of the transitions between bands has a local peak of 13 at 4.8 eV. For light polarised across c, the ε₂ of the transitions between bands is already over 1 at 0.3 eV, the lowest energy that is looked at, so no onset is given. A clear window, in which it stays under 1 just above the plasmon, is looked for only where the plasmon lies under 5 eV.", "At 633 nm, by axis, ε is −7.2 + 8.2i across c and −14 + 11i along c. Depending on the polarisation, it reflects 63% across c and 74% along c, a contrast of 12 points by the unrounded values.", "Between 0.5 and 5 eV, a small sphere of it in water absorbs with its most prominent peak at 2.30 eV, where its cross-section for each volume is 38 μm² per μm³ and ε is −3.4 + 5.4i for the polarisation that absorbs most. The sphere's plasmon needs ε₁ near −3.5 and a small ε₂.", "From 0.50 eV to 0.94 eV, ε₁ is negative for one polarisation and positive for another, and that is the widest of several such stretches. But to count as hyperbolic it has to be larger in size than ε₂ in both, and no such range is 0.05 eV wide. Within that stretch it comes nearest at 0.68 eV, where ε is −57 + 76i across c and 38 + 56i along c.", "The remaining notes are on the crystal's structure and ground state.", "The magnetic order is undecided, since the lowest states are too close to rank with confidence. DFT often gives a metal weak moments that the real one lacks, so this one's may not be real."]}, "run_times": {"this_property": ["r²SCAN single point with independent-particle optics (10 atoms, 400 k-points, 178 bands, k·p interpolation between the k-points, spin-polarised): 6.1 min on 4 vCPUs (AMD EPYC)."]}}